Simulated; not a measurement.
{"formula": "BAs", "space_group": "F-43m", "property": "an insulator's gap by self-consistent GW, with excitons in the screening", "method": {"name": "QSGW with the vertex, starting from the crystal as relaxed in r²SCAN", "program": "VASP 6.6.1; our DFT code", "as_run": ["QSGW with the vertex, by VASP on top of our DFT code's G₀W₀, on the structure that r²SCAN relaxed in our DFT code, without spin–orbit coupling or phonons. Starting from HSE06, the levels and orbitals are iterated in both G and the screening, first plainly and then with the attraction between electrons and holes in the screening."], "by_quantity": ["band gap, least direct gap: QSGW with the vertex"], "in_general": "Quasiparticle self-consistent GW, with a vertex that adds the attraction between electrons and holes to its screening, and so removes most of plain QSGW's excess. A like method missed measured gaps by 0.3 eV on average over 101 crystals (Großmann and colleagues, 2025). Spin–orbit coupling and phonons, which both narrow gaps, are left out. Our DFT code calculates the first step and VASP the further cycles. Our own scripts extrapolate the first step in plane waves and k-points, add the cycles' change, corrected for their coarse mesh, and interpolate onto denser bands."}, "notes": ["QSGW with the vertex, by VASP on top of our DFT code's G₀W₀, on the structure that r²SCAN relaxed in our DFT code, without spin–orbit coupling or phonons. Starting from HSE06, the levels and orbitals are iterated in both G and the screening, first plainly and then with the attraction between electrons and holes in the screening.", "The attraction between electrons and holes makes the electrons screen more strongly, and that is what narrows the gap."], "structure": {"cell": {"a": 4.784}, "sites": [["B", "4a", 0, 0, 0], ["As", "4c", 0.25, 0.25, 0.25]], "relaxed_in": "r²SCAN", "starting_structure": "a measured one from the Crystallography Open Database"}, "values": {"band_gap_by_QSGW_with_the_vertex_in_eV": 2.14, "least_direct_gap_by_QSGW_with_the_vertex_in_eV": 4.37}, "notes_on_the_results": {"notes": ["Band gap by QSGW with the vertex: 2.14 eV, indirect, from Γ to a point near k = (0.82, 0, 0). The least direct gap is 4.37 eV, at Γ. Here k is in the reciprocal axes of the conventional cell.", "Between the two edge states HSE06 gives a gap of 1.83 eV, one step of GW from it gives 2.20, QSGW gives 2.23 and QSGW with the vertex gives 2.14."], "on_the_method": {"caveats": ["The vertex's step is from 64 k-points, with 4 filled bands and 38 empty ones. The numerical error is about ±0.10 eV, its largest part from the first step's extrapolations."], "uncertainty_of_the_calculation": {"band gap": "0.1 eV"}}}, "run_times": {"this_calculation": ["Our DFT code, G₀W₀@HSE06 quasiparticle energies with their ground state, 2 runs (2 atoms, 71 bands, 100 eV screening cutoff): 60 s (6×6×6 k-mesh) and 64 s (8×8×8 k-mesh) on 4 vCPUs (Intel Xeon).", "Our DFT code, G₀W₀@r²SCAN quasiparticle energies with their ground state, 4 runs (2 atoms, 16 k-points): from 2 s (71 bands, 100 eV screening cutoff) to 47 s (923 bands, 600 eV screening cutoff) on 4 vCPUs (Intel Xeon), summing to 75 s.", "Our DFT code, r²SCAN single point with band energies (2 atoms, 7×7×7 k-mesh, bands at 34 k-points): 1 s on 4 vCPUs (Intel Xeon)."]}}